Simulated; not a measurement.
{"formula": "CrMo2Te4Se2", "space_group": "R3m", "property": "electric field gradients and quadrupole couplings", "method": {"name": "r²SCAN+rVV10", "program": "dft", "known_error": "In our tests on 74 crystals, none a known magnet or with a U, 83 quadrupole couplings lay typically 10% from the measured ones, but small ones can be far off, and in four salts with nearly degenerate d orbitals Fe's Mössbauer splittings were mostly 1.6 to 3 times too large."}, "notes": ["The gradients are for atoms at rest. Vzz is the tensor's principal value of largest size. A coupling is the size of eQVzz/h, for the isotope's tabulated quadrupole moment Q (Stone, IAEA, INDC(NDS)-0833, 2021). A site's number counts its element's sites in the structure's order.", "Spin–orbit coupling is left out, which can move the gradients at and beside Te. In our tests it moved some heavy elements' by next to nothing, and Bi's in Bi₂Se₃ by over half.", "The gradients are those of the magnetic state, whose order, uneven filling of the orbitals or slight distortion can give a site a gradient or an asymmetry that the structure's symmetry forbids. Where it makes a site's atoms differ, the largest is given. An NQR line leaves out the hyperfine field of that order, which would split it.", "The remaining notes are on the crystal's structure and ground state.", "Without a U, r²SCAN+rVV10 can turn an insulating sulfide or selenide with moments into a metal, as r²SCAN did GaV₄S₈ in our tests, though most such metals had no gap in HSE06 either.", "r²SCAN+rVV10 can give a metal moments that are too large, or that the real one lacks, and can choose the wrong order."], "caution": "Some of these results are doubtful; see the notes after them.", "structure": {"cell": {"a": 3.506, "c": 60.007}, "sites": [["Cr", "3a", 0, 0, 0], ["Mo", "3a", 0, 0, 0.2254], ["Mo", "3a", 0, 0, 0.7734], ["Te", "3a", 0, 0, 0.0767], ["Te", "3a", 0, 0, 0.1369], ["Te", "3a", 0, 0, 0.8619], ["Te", "3a", 0, 0, 0.9221], ["Se", "3a", 0, 0, 0.3085], ["Se", "3a", 0, 0, 0.3582]], "relaxed_in": "r²SCAN+rVV10", "starting_structure": "a calculated one from the Alexandria database"}, "values": {"sites": {"Cr": {"Vzz_1e21_V_per_m2": -2.44, "asymmetry": 0.68, "Vzz_axis": "along c", "isotope": "53Cr", "quadrupole_coupling_size_MHz": 8.83, "highest_NQR_line_MHz": 4.75}, "Mo1": {"Vzz_1e21_V_per_m2": -6.19, "asymmetry": 0.02, "isotope": "95Mo", "quadrupole_coupling_size_MHz": 3.29, "highest_NQR_line_MHz": 0.988}, "Mo2": {"Vzz_1e21_V_per_m2": -6.0, "asymmetry": 0.03, "isotope": "95Mo", "quadrupole_coupling_size_MHz": 3.19, "highest_NQR_line_MHz": 0.957}, "Te1": {"Vzz_1e21_V_per_m2": -16.1, "asymmetry": 0.0}, "Te2": {"Vzz_1e21_V_per_m2": -19.0, "asymmetry": 0.0}, "Te3": {"Vzz_1e21_V_per_m2": -19.0, "asymmetry": 0.0}, "Te4": {"Vzz_1e21_V_per_m2": -16.7, "asymmetry": 0.0}, "Se1": {"Vzz_1e21_V_per_m2": 3.68, "asymmetry": 0.99}, "Se2": {"Vzz_1e21_V_per_m2": -3.04, "asymmetry": 0.97}}}, "ground_state": {"method": "r²SCAN+rVV10", "program": "dft", "energy_above_hull_meV_per_atom": 109, "magnetic_order": "antiferromagnetic", "kind_of_order_is_decided_in_this_method": false}, "notes_on_the_results": {"notes": ["By Löwdin's projections, Cr's d orbitals hold 4.88 electrons, and dxy + dx²−y² − (dxz + dyz)/2 − dz² is −0.04, with z along the axis of Vzz. These counts move charge from anions to cations, so they compare only between sites with like neighbours, and to about 0.03 electron. A positive imbalance makes Vzz more positive, but uneven p orbitals, which aren't counted, often outweigh it.", "At Mo1, Mo2, Te1, Te2, Te3, Te4, Se1 and Se2, a coarser mesh of k-points may change the gradient by up to a quarter, or by 0.04 × 10²¹ V/m² where it is small.", "Where the asymmetry is near 1, Vzz's sign and axis say little.", "The remaining notes are on the crystal's structure and ground state.", "The crystal's relaxation began in space group P3m1 with 9 atoms in the primitive cell, and didn't keep that symmetry.", "The magnetic order is undecided, since the lowest states are too close to rank with confidence."]}, "run_times": {"this_property": ["r²SCAN+rVV10 single point with electric field gradients, 2 runs (18 atoms, spin-polarised): 3.3 min (240 k-points) and 5.7 min (480 k-points) on 16 vCPUs (AMD EPYC).", "r²SCAN+rVV10 single point (18 atoms, 384 k-points, spin-polarised): 6.4 min on 16 vCPUs (AMD EPYC).", "Together these used 4.1 vCPU-hours."]}}